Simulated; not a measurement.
{"formula": "YCuZrS4", "space_group": "Imma", "property": "effective masses", "method": {"name": "r²SCAN without spin–orbit coupling or phonons, as the bare bands' conductivity masses, averaged over each edge's carriers at 300 K", "program": "The DFT code and BoltzTraP2 26.3.1"}, "notes": ["A carrier's mass is the harmonic mean over directions.", "The distance to the next band is the least at one k-point, among the states within 0.1 eV of the edge.", "A density-of-states mass gives the effective density of states at 300 K, and can lie under the conductivity mass where a band isn't parabolic.", "The remaining notes are on the crystal's structure and ground state.", "r²SCAN puts Cu's and Ag's filled d levels too high, so such a compound's gap is typically 0.6 to 1.1 eV too narrow, and can close."], "caution": "Some of these results are doubtful; see the notes after them.", "values": {"electron_mass_mₑ": 0.25, "electron_masses_by_direction_mₑ": {"along b": 0.23, "along c": 0.25, "along a": 0.28}, "electron_density_of_states_mass_mₑ": 0.21, "effective_density_of_conduction_states_at_300_K_per_cm3": 2.5e+18, "conduction_bottom_at": "Γ", "distance_to_the_next_conduction_band_eV": 0.46, "hole_mass_mₑ": 0.57, "hole_masses_by_direction_mₑ": {"along a": 0.29, "along c": 0.82, "along b": 1.9}, "hole_density_of_states_mass_mₑ": 0.7, "effective_density_of_valence_states_at_300_K_per_cm3": 1.5e+19, "valence_top_at": "Γ", "distance_to_the_next_valence_band_eV": 0.05}, "structure": {"cell": {"a": 7.468, "b": 7.609, "c": 10.706}, "sites": [["Y", "4a", 0, 0, 0], ["Cu", "4e", 0, 0.25, 0.6218], ["Zr", "4c", 0.25, 0.25, 0.25], ["S", "8h", 0, 0.0113, 0.2548], ["S", "8i", 0.2446, 0.25, 0.4891]], "relaxed_in": "r²SCAN", "starting_structure": "a calculated one from the Alexandria database"}, "ground_state": {"method": "r²SCAN", "program": "dft", "energy_above_hull_meV_per_atom": 8, "magnetic_order": "none"}, "notes_on_the_results": {"notes": ["The gap of these bands, 0.14 eV, is well under HSE06's with spin–orbit coupling, 0.81, so a light band's mass is probably too light."], "on_the_method": {"known_error": "These bands' gap is far from HSE06's, which our tests don't cover, and a light band's mass can then be off by a factor of two or more."}}, "run_times": {"this_property": ["r²SCAN single point with band energies (14 atoms, 72 k-points, bands at 38 k-points): 20 s on 4 vCPUs (AMD EPYC).", "r²SCAN single point with band energies, 5 runs (14 atoms, 72 k-points): from 13 s (bands at 108 k-points) to 17 s (bands at 320 k-points) on 16 vCPUs (AMD EPYC), summing to 78 s.", "BoltzTraP2, band interpolation and Boltzmann transport (14 atoms, 4 bands, 452 irreducible k-points): 12 s on 4 vCPUs (Intel Xeon).", "Together these used 23 vCPU-minutes."]}}